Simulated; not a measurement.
{"formula": "Mg2Si", "space_group": "Fm-3m", "property": "lattice thermal conductivity", "of": {"temperature_K": 600}, "method": {"name": "the phonons' Boltzmann equation with three-phonon, four-phonon and isotope scattering, and wave-like tunnelling between branches, on forces from r²SCAN", "program": "The DFT code, phono3py 4.13 and FourPhonon 1.3, with our own scripts for the force constants", "known_error": "In our test of r²SCAN near 300 K on 44 crystals that are bonded in three dimensions, it lay typically 13% above single crystals' measured values and 50% above polycrystals', and one in ten was off by a factor of 2."}, "notes": ["The conductivity is a mean over directions, for the perfect lattice as it is at 0 K, whether or not that survives to this temperature.", "The force constants were fitted to the forces in 70 randomly displaced supercells, with Born charges found by perturbation theory with r²SCAN.", "The strongest bonds set the cubic forces' share, which says little of a loosely held atom.", "The carriers' medians are weighted by the heat that each mode carries, and that of the free path needn't be the product of the other two. These medians follow whichever modes still carry the heat, so more scattering can raise them.", "Branches are counted from the lowest at each wavevector.", "The phonons' mesh has 4,913 wavevectors, and a listed mode's share of the heat is that of all its equivalent wavevectors together. The modes nearest Γ also stand for the longer waves that the mesh misses, so their shares, and those of the lowest frequencies, depend on the mesh. The four-phonon rates are sampled at random, so the lifetime and share of a mode that is scattered mostly that way can be far off.", "Tunnelling between branches is in the conductivity, and is left out of the shares of the heat and of the medians. Tunnelling isn't calculated again for any figure in grains, with one isotope or without four-phonon scattering.", "The grains' walls are taken to scatter every phonon.", "Wavevectors q are in the reciprocal axes of the conventional cell."], "caution": "The crystal's structure or ground state is in some doubt; see the notes after the results.", "values": {"conductivity_W_per_m_K": 5.9, "isotopically_pure_conductivity_W_per_m_K": 6.1, "conductivity_in_100_nm_grains_W_per_m_K": 4.7, "lattice_thermal_diffusivity_mm2_per_s": 3.1, "isochoric_heat_capacity_MJ_per_m3_K": 1.9, "heat_carriers": {"median_free_path_nm": 12, "median_speed_km_per_s": 4.2, "median_lifetime_ps": 2.4, "percent_of_heat_capacity_that_carries_half_the_heat": 2.7}, "frequency_below_which_heat_is_carried_cm-1": {"50%": 132, "90%": 238}, "percent_of_heat_by_frequency_cm-1": {"0 to 50": 20, "50 to 100": 19, "100 to 150": 18, "150 to 200": 17, "200 to 250": 20, "250 to 300": 5, "over 300": 1}, "percent_of_heat_by_branch": {"1": 16, "2": 25, "3": 34, "4": 8, "5": 6, "6": 9, "7 to 9": 1}, "modes_that_carry_the_most_heat": [{"branch": 3, "at": "q = (1/17, 1/17, 1/17)", "equivalent_wavevectors": 8, "frequency_cm-1": 41, "speed_km_per_s": 7.7, "lifetime_ps": 17, "percent_of_heat": 3.4}, {"branch": 3, "at": "q = (2/17, 0, 0)", "equivalent_wavevectors": 6, "frequency_cm-1": 49, "speed_km_per_s": 7.8, "lifetime_ps": 24, "percent_of_heat": 3.4}, {"branch": 2, "at": "q = (1/17, 1/17, 1/17)", "equivalent_wavevectors": 8, "frequency_cm-1": 27, "speed_km_per_s": 4.8, "lifetime_ps": 42, "percent_of_heat": 3.3}, {"branch": 1, "at": "q = (1/17, 1/17, 1/17)", "equivalent_wavevectors": 8, "frequency_cm-1": 27, "speed_km_per_s": 4.8, "lifetime_ps": 42, "percent_of_heat": 3.3}, {"branch": 3, "at": "q = (3/17, 1/17, 1/17)", "equivalent_wavevectors": 24, "frequency_cm-1": 79, "speed_km_per_s": 7.5, "lifetime_ps": 6.5, "percent_of_heat": 2.6}, {"branch": 2, "at": "q = (2/17, 2/17, 0)", "equivalent_wavevectors": 12, "frequency_cm-1": 44, "speed_km_per_s": 4.9, "lifetime_ps": 23, "percent_of_heat": 2.2}, {"branch": 3, "at": "q = (2/17, 2/17, 0)", "equivalent_wavevectors": 12, "frequency_cm-1": 67, "speed_km_per_s": 7.4, "lifetime_ps": 8.3, "percent_of_heat": 1.8}, {"branch": 2, "at": "q = (3/17, 1/17, 1/17)", "equivalent_wavevectors": 24, "frequency_cm-1": 50, "speed_km_per_s": 4.8, "lifetime_ps": 9.5, "percent_of_heat": 1.6}], "heat_capacity_weighted_anharmonic_linewidth_percent_of_frequency": 3.2, "cubic_forces_at_classical_thermal_displacements_percent_of_harmonic": 28, "four_phonon_percent_of_heat_carrying_phonons_scattering": 17, "tunnelling_percent_of_conductivity": 3}, "structure": {"cell": {"a": 6.338}, "sites": [["Mg", "8c", 0.25, 0.25, 0.25], ["Si", "4a", 0, 0, 0]], "relaxed_in": "r²SCAN", "starting_structure": "a measured one from the Crystallography Open Database"}, "measured": ["The measured thermal conductivity of the lattice is 7.9 W/(m K), at 300 K (quoted by Zaitsev et al., Thermoelectrics for Power Generation - A Look at Trends in the Technology, 2016).", "Defects scatter too, so a real sample's value tends to lie below a perfect crystal's."], "ground_state": {"method": "r²SCAN", "program": "dft", "energy_above_hull_meV_per_atom": 0, "magnetic_order": "none"}, "notes_on_the_results": {"notes": ["The conductivity would be 24% higher without four-phonon scattering, and 1% lower in the relaxation-time approximation.", "Our own correction for the longest sound waves, which phono3py's mesh samples poorly, gives 8% of the conductivity.", "A separate calculation of its harmonic spectrum, by frozen waves, found no imaginary mode at its own wavevectors.", "The remaining notes are on the crystal's structure and ground state.", "In r²SCAN, a gap as narrow as this crystal's is often half the real one, or less."]}, "run_times": {"this_property": ["Drawing of randomly displaced supercells: 1 s on 4 vCPUs (Intel Xeon).", "r²SCAN single point, 64 runs: from 6 s (18 atoms, 18 k-points) to 27 s (27 atoms, 18 k-points) on 4 vCPUs, summing to 18 min.", "r²SCAN single point, 10 runs: from 5 s (24 atoms, 24 k-points) to 22 s (30 atoms, 30 k-points) on 16 vCPUs, summing to 96 s.", "r²SCAN DFPT permittivity and Born charges with their ground state (3 atoms, 6×6×6 k-mesh, 8×8×8 k-mesh for the field's response in a reduced basis): 19 s on 4 vCPUs (Intel Xeon).", "phono3py and FourPhonon, phonon Boltzmann transport with three-phonon scattering and randomly sampled four-phonon processes, after a fit of force constants to given forces (3 atoms, 4,913 three-phonon q-points): 96 s on 16 vCPUs (AMD EPYC).", "Together these used 2.1 vCPU-hours."]}}